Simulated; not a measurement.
{"material": "amorphous La₁O₁.₂₉N₀.₁₄ on GaN", "family": "amorphous insulators on GaN and silicon carbide", "design": {"channel": "GaN", "host": "La", "guest": null, "share": 0.3, "nitrogen": 0.1}, "what": "one periodic stack of partly crystallised La₁O₁.₂₉N₀.₁₄ and GaN(0001), with two interfaces", "formula": "Ga120La40H18N126O60", "method": "Quenched from the melt with the learned potential PET-MAD, and partly relaxed in r²SCAN with the channel's inner planes held. The barriers use this stack's line-up, HSE06 edges for the channel, and dielectric-dependent PBE0 edges for the vibrating glass. The channel is two mirrored halves, whose backs are capped with hydrogen and face each other across a gap.", "check_against_measurements": {"summary": "Barriers for holes were compared with 18 photoemission values from three groups, mostly of simple oxides on GaN. A change of insulator within one group's values was 0.63 eV off, against 1.03 eV for predicting no change, but among the metal oxides alone it was hardly better than predicting no change. Barriers for electrons failed the same check (1.6 eV off, no better than no change), and oxynitrides, the interface's own dipole and the other properties are unchecked.", "properties": {"barrier for holes": {"bar": "missed, with an error in a change of 0.63 eV, where 0.5 was allowed and predicting no change gives 1.03", "least_change_taken_as_resolved": "0.65 eV"}}, "failed": {"barrier for electrons": "an error in a change of 1.63 eV, against a bar of 0.50 and 1.60 for predicting no change"}}, "known_limit": "Against 12 measured cases on GaN and SiC, ten of this method's conduction edges were within about 0.8 eV, as often high as low. MgO's was about 3 eV too low, and that of an oxide of Al and Ti 1.5 eV too high. So a change in the barrier for electrons between insulators was no better than predicting none.", "caveats": ["By our own rule, a cell is partly crystallised if its cations' strongest Bragg peak is over half a perfect crystal's. Glassy ones have 0.15 to 0.4 of it, and some lie between.", "The hybrid's gaps of these glasses can miss those of real films by about 2 eV either way. Silica's is 9.9 eV against a measured 8.9 (Afanas'ev and Stesmans, 2000), and MgO's barriers on GaN are 2.3 eV for holes and 0.1 for electrons, against a measured 1.2 and 2.8 (Supardan and colleagues, 2019)."], "caution": "Some of these results are doubtful; see the notes after them.", "against_photoemission": "This very pair wasn't compared. In the check's La₂O₃ on GaN, the barrier for holes is 0.97 eV below one group's measured value. Nitrogen moves the valence edge, and this design may miss by another amount.", "quench_ps": 13.8, "partly_crystallised": true, "strongest_bragg_peak_of_the_cations": 0.509, "barriers_ev": {"electrons": 1.015, "holes": -0.251}, "r2scan_gap_at_one_k_point_ev": 1.632, "largest_force_left_ev_angstrom": 0.097, "structure_from_learned_potential": {"lattice_angstrom": [[9.567, 5.524, 0.0], [-9.567, 5.524, 0.0], [0.0, 0.0, 49.333]], "sites_fractional": [["Ga", 0.0048, 0.499, 0.5711], ["Ga", 0.1615, 0.8247, 0.5689], ["Ga", 0.01, 0.996, 0.5685], ["Ga", 0.1627, 0.3311, 0.5692], ["Ga", 0.3356, 0.6682, 0.5719], ["Ga", 0.3334, 0.1686, 0.558], ["Ga", 0.5019, 0.5046, 0.5709], ["Ga", 0.6776, 0.8385, 0.5705], ["Ga", 0.4993, 0.0091, 0.5671], ["Ga", 0.6702, 0.3341, 0.5601], ["Ga", 0.8321, 0.659, 0.5708], ["Ga", 0.8323, 0.1697, 0.5697], ["N", 0.1698, 0.6634, 0.5562], ["N", 0.3276, 0.9975, 0.5542], ["N", 0.1673, 0.1689, 0.5539], ["N", 0.3334, 0.5001, 0.5573], ["N", 0.5049, 0.839, 0.5581], ["N", 0.503, 0.3375, 0.5554], ["N", 0.6684, 0.6675, 0.5568], ["N", 0.8427, 0.0051, 0.5569], ["N", 0.6684, 0.167, 0.5537], ["N", 0.8387, 0.4988, 0.5551], ["N", 0.9962, 0.8243, 0.5557], ["N", 0.9986, 0.3328, 0.5559], ["Ga", 0.1674, 0.6654, 0.5167], ["Ga", 0.332, 0.9962, 0.5145], ["Ga", 0.163, 0.167, 0.5144], ["Ga", 0.333, 0.5005, 0.5172], ["Ga", 0.5005, 0.8324, 0.5172], ["Ga", 0.5014, 0.3369, 0.514], ["Ga", 0.6676, 0.6675, 0.517], ["Ga", 0.8342, 0.0005, 0.5169], ["Ga", 0.6677, 0.1648, 0.5144], ["Ga", 0.8378, 0.5034, 0.5154], ["Ga", 0.9993, 0.8318, 0.5163], ["Ga", 0.9994, 0.3338, 0.5166], ["N", 0.0, 0.5, 0.5031], ["N", 0.1667, 0.8333, 0.5031], ["N", 0.0, 0.0, 0.5031], ["N", 0.1667, 0.3333, 0.5031], ["N", 0.3333, 0.6667, 0.5031], ["N", 0.3333, 0.1667, 0.5031], ["N", 0.5, 0.5, 0.5031], ["N", 0.6667, 0.8333, 0.5031], ["N", 0.5, 0.0, 0.5031], ["N", 0.6667, 0.3333, 0.5031], ["N", 0.8333, 0.6667, 0.5031], ["N", 0.8333, 0.1667, 0.5031], ["Ga", 0.0, 0.5, 0.4634], ["Ga", 0.1667, 0.8333, 0.4634], ["Ga", 0.0, 0.0, 0.4634], ["Ga", 0.1667, 0.3333, 0.4634], ["Ga", 0.3333, 0.6667, 0.4634], ["Ga", 0.3333, 0.1667, 0.4634], ["Ga", 0.5, 0.5, 0.4634], ["Ga", 0.6667, 0.8333, 0.4634], ["Ga", 0.5, 0.0, 0.4634], ["Ga", 0.6667, 0.3333, 0.4634], ["Ga", 0.8333, 0.6667, 0.4634], ["Ga", 0.8333, 0.1667, 0.4634], ["N", 0.1667, 0.6667, 0.4505], ["N", 0.3333, 1.0, 0.4505], ["N", 0.1667, 0.1667, 0.4505], ["N", 0.3333, 0.5, 0.4505], ["N", 0.5, 0.8333, 0.4505], ["N", 0.5, 0.3333, 0.4505], ["N", 0.6667, 0.6667, 0.4505], ["N", 0.8333, 1.0, 0.4505], ["N", 0.6667, 0.1667, 0.4505], ["N", 0.8333, 0.5, 0.4505], ["N", 0.0, 0.8333, 0.4505], ["N", 1.0, 0.3333, 0.4505], ["Ga", 0.1667, 0.6667, 0.4108], ["Ga", 0.3333, 1.0, 0.4108], ["Ga", 0.1667, 0.1667, 0.4108], ["Ga", 0.3333, 0.5, 0.4108], ["Ga", 0.5, 0.8333, 0.4108], ["Ga", 0.5, 0.3333, 0.4108], ["Ga", 0.6667, 0.6667, 0.4108], ["Ga", 0.8333, 1.0, 0.4108], ["Ga", 0.6667, 0.1667, 0.4108], ["Ga", 0.8333, 0.5, 0.4108], ["Ga", 0.0, 0.8333, 0.4108], ["Ga", 1.0, 0.3333, 0.4108], ["N", 0.0, 0.5, 0.3978], ["N", 0.1667, 0.8333, 0.3978], ["N", 0.0, 0.0, 0.3978], ["N", 0.1667, 0.3333, 0.3978], ["N", 0.3333, 0.6667, 0.3978], ["N", 0.3333, 0.1667, 0.3978], ["N", 0.5, 0.5, 0.3978], ["N", 0.6667, 0.8333, 0.3978], ["N", 0.5, 0.0, 0.3978], ["N", 0.6667, 0.3333, 0.3978], ["N", 0.8333, 0.6667, 0.3978], ["N", 0.8333, 0.1667, 0.3978], ["Ga", 0.0, 0.5, 0.3582], ["Ga", 0.1667, 0.8333, 0.3582], ["Ga", 0.0, 0.0, 0.3582], ["Ga", 0.1667, 0.3333, 0.3582], ["Ga", 0.3333, 0.6667, 0.3582], ["Ga", 0.3333, 0.1667, 0.3582], ["Ga", 0.5, 0.5, 0.3582], ["Ga", 0.6667, 0.8333, 0.3582], ["Ga", 0.5, 0.0, 0.3582], ["Ga", 0.6667, 0.3333, 0.3582], ["Ga", 0.8333, 0.6667, 0.3582], ["Ga", 0.8333, 0.1667, 0.3582], ["N", 0.1667, 0.6667, 0.3452], ["N", 0.3333, 1.0, 0.3452], ["N", 0.1667, 0.1667, 0.3452], ["N", 0.3333, 0.5, 0.3452], ["N", 0.5, 0.8333, 0.3452], ["N", 0.5, 0.3333, 0.3452], ["N", 0.6667, 0.6667, 0.3452], ["N", 0.8333, 1.0, 0.3452], ["N", 0.6667, 0.1667, 0.3452], ["N", 0.8333, 0.5, 0.3452], ["N", 0.0, 0.8333, 0.3452], ["N", 1.0, 0.3333, 0.3452], ["H", 0.3333, 1.0, 0.3245], ["H", 0.1667, 0.1667, 0.3245], ["H", 0.3333, 0.5, 0.3245], ["H", 0.5, 0.8333, 0.3245], ["H", 0.6667, 0.6667, 0.3245], ["H", 0.6667, 0.1667, 0.3245], ["H", 0.8333, 0.5, 0.3245], ["H", 0.0, 0.8333, 0.3245], ["H", 1.0, 0.3333, 0.3245], ["Ga", 0.0075, 0.4809, 0.9985], ["Ga", 0.1702, 0.8275, 0.0088], ["Ga", 0.0011, 0.9969, 0.9989], ["Ga", 0.1553, 0.3433, 0.9986], ["Ga", 0.3359, 0.6854, 0.9962], ["Ga", 0.3324, 0.1636, 0.999], ["Ga", 0.4977, 0.5027, 0.9975], ["Ga", 0.6721, 0.85, 0.0004], ["Ga", 0.5185, 0.9949, 0.9998], ["Ga", 0.6674, 0.33, 0.9988], ["Ga", 0.8462, 0.6645, 0.9974], ["Ga", 0.8164, 0.1467, 0.0025], ["N", 0.1622, 0.656, 0.0135], ["N", 0.341, 0.9978, 0.0121], ["N", 0.1673, 0.1724, 0.0102], ["N", 0.3305, 0.507, 0.0103], ["N", 0.4989, 0.8265, 0.0153], ["N", 0.5001, 0.3348, 0.0111], ["N", 0.6741, 0.6715, 0.0085], ["N", 0.8438, 0.9958, 0.0156], ["N", 0.6624, 0.1696, 0.015], ["N", 0.8401, 0.4956, 0.0108], ["N", 0.0045, 0.8336, 0.0131], ["N", 0.9857, 0.3153, 0.0156], ["Ga", 0.1665, 0.6621, 0.0535], ["Ga", 0.3375, 0.0027, 0.0531], ["Ga", 0.1659, 0.168, 0.0514], ["Ga", 0.3333, 0.5016, 0.0511], ["Ga", 0.4993, 0.832, 0.0535], ["Ga", 0.5007, 0.3341, 0.0517], ["Ga", 0.6676, 0.6677, 0.051], ["Ga", 0.8346, 0.9997, 0.0539], ["Ga", 0.6664, 0.1677, 0.0536], ["Ga", 0.8345, 0.4988, 0.0515], ["Ga", 0.9978, 0.8336, 0.0534], ["Ga", 0.9983, 0.3309, 0.0538], ["N", 0.0, 0.5, 0.0656], ["N", 0.1667, 0.8333, 0.0656], ["N", 0.0, 0.0, 0.0656], ["N", 0.1667, 0.3333, 0.0656], ["N", 0.3333, 0.6667, 0.0656], ["N", 0.3333, 0.1667, 0.0656], ["N", 0.5, 0.5, 0.0656], ["N", 0.6667, 0.8333, 0.0656], ["N", 0.5, 0.0, 0.0656], ["N", 0.6667, 0.3333, 0.0656], ["N", 0.8333, 0.6667, 0.0656], ["N", 0.8333, 0.1667, 0.0656], ["Ga", 0.0, 0.5, 0.1053], ["Ga", 0.1667, 0.8333, 0.1053], ["Ga", 0.0, 0.0, 0.1053], ["Ga", 0.1667, 0.3333, 0.1053], ["Ga", 0.3333, 0.6667, 0.1053], ["Ga", 0.3333, 0.1667, 0.1053], ["Ga", 0.5, 0.5, 0.1053], ["Ga", 0.6667, 0.8333, 0.1053], ["Ga", 0.5, 0.0, 0.1053], ["Ga", 0.6667, 0.3333, 0.1053], ["Ga", 0.8333, 0.6667, 0.1053], ["Ga", 0.8333, 0.1667, 0.1053], ["N", 0.1667, 0.6667, 0.1183], ["N", 0.3333, 1.0, 0.1183], ["N", 0.1667, 0.1667, 0.1183], ["N", 0.3333, 0.5, 0.1183], ["N", 0.5, 0.8333, 0.1183], ["N", 0.5, 0.3333, 0.1183], ["N", 0.6667, 0.6667, 0.1183], ["N", 0.8333, 1.0, 0.1183], ["N", 0.6667, 0.1667, 0.1183], ["N", 0.8333, 0.5, 0.1183], ["N", 0.0, 0.8333, 0.1183], ["N", 1.0, 0.3333, 0.1183], ["Ga", 0.1667, 0.6667, 0.1579], ["Ga", 0.3333, 1.0, 0.1579], ["Ga", 0.1667, 0.1667, 0.1579], ["Ga", 0.3333, 0.5, 0.1579], ["Ga", 0.5, 0.8333, 0.1579], ["Ga", 0.5, 0.3333, 0.1579], ["Ga", 0.6667, 0.6667, 0.1579], ["Ga", 0.8333, 1.0, 0.1579], ["Ga", 0.6667, 0.1667, 0.1579], ["Ga", 0.8333, 0.5, 0.1579], ["Ga", 0.0, 0.8333, 0.1579], ["Ga", 1.0, 0.3333, 0.1579], ["N", 0.0, 0.5, 0.1709], ["N", 0.1667, 0.8333, 0.1709], ["N", 0.0, 0.0, 0.1709], ["N", 0.1667, 0.3333, 0.1709], ["N", 0.3333, 0.6667, 0.1709], ["N", 0.3333, 0.1667, 0.1709], ["N", 0.5, 0.5, 0.1709], ["N", 0.6667, 0.8333, 0.1709], ["N", 0.5, 0.0, 0.1709], ["N", 0.6667, 0.3333, 0.1709], ["N", 0.8333, 0.6667, 0.1709], ["N", 0.8333, 0.1667, 0.1709], ["Ga", 0.0, 0.5, 0.2106], ["Ga", 0.1667, 0.8333, 0.2106], ["Ga", 0.0, 0.0, 0.2106], ["Ga", 0.1667, 0.3333, 0.2106], ["Ga", 0.3333, 0.6667, 0.2106], ["Ga", 0.3333, 0.1667, 0.2106], ["Ga", 0.5, 0.5, 0.2106], ["Ga", 0.6667, 0.8333, 0.2106], ["Ga", 0.5, 0.0, 0.2106], ["Ga", 0.6667, 0.3333, 0.2106], ["Ga", 0.8333, 0.6667, 0.2106], ["Ga", 0.8333, 0.1667, 0.2106], ["N", 0.1667, 0.6667, 0.2236], ["N", 0.3333, 1.0, 0.2236], ["N", 0.1667, 0.1667, 0.2236], ["N", 0.3333, 0.5, 0.2236], ["N", 0.5, 0.8333, 0.2236], ["N", 0.5, 0.3333, 0.2236], ["N", 0.6667, 0.6667, 0.2236], ["N", 0.8333, 1.0, 0.2236], ["N", 0.6667, 0.1667, 0.2236], ["N", 0.8333, 0.5, 0.2236], ["N", 0.0, 0.8333, 0.2236], ["N", 1.0, 0.3333, 0.2236], ["H", 0.3333, 1.0, 0.2442], ["H", 0.1667, 0.1667, 0.2442], ["H", 0.3333, 0.5, 0.2442], ["H", 0.5, 0.8333, 0.2442], ["H", 0.6667, 0.6667, 0.2442], ["H", 0.6667, 0.1667, 0.2442], ["H", 0.8333, 0.5, 0.2442], ["H", 0.0, 0.8333, 0.2442], ["H", 1.0, 0.3333, 0.2442], ["La", 0.1183, 0.5499, 0.8669], ["La", 0.2168, 0.9026, 0.9437], ["O", 0.2575, 0.5681, 0.6652], ["La", 0.8769, 0.4607, 0.9375], ["O", 0.6125, 0.2048, 0.6646], ["O", 0.0156, 0.9103, 0.813], ["O", 0.7213, 0.082, 0.7191], ["La", 0.2525, 0.2543, 0.7414], ["O", 0.0389, 0.296, 0.852], ["O", 0.2485, 0.5433, 0.8215], ["La", 0.2997, 0.0549, 0.6219], ["O", 0.4961, 0.5358, 0.6694], ["O", 0.3603, 0.1271, 0.7089], ["N", 0.0733, 0.4065, 0.9649], ["O", 0.4164, 0.0176, 0.9169], ["O", 0.1858, 0.8297, 0.6052], ["O", 0.7058, 0.8572, 0.6079], ["La", 0.5486, 0.7115, 0.8765], ["N", 0.2408, 0.2823, 0.7902], ["La", 0.3744, 0.7979, 0.8176], ["La", 0.157, 0.6677, 0.6392], ["La", 0.2188, 0.8388, 0.7448], ["O", 0.5008, 0.4924, 0.6077], ["O", 0.1914, 0.0214, 0.7605], ["O", 0.7535, 0.6761, 0.7953], ["La", 0.6727, 0.5567, 0.7518], ["N", 0.8927, 0.4078, 0.8912], ["La", 0.4305, 0.0703, 0.8717], ["La", 0.9553, 0.6421, 0.7994], ["O", 0.5859, 0.8751, 0.6702], ["La", 0.6985, 0.6647, 0.6364], ["La", 0.2888, 0.3294, 0.8743], ["O", 0.3486, 0.6764, 0.6097], ["O", 0.9571, 0.4679, 0.6707], ["O", 0.9068, 0.67, 0.9615], ["La", 0.7621, 0.8551, 0.8215], ["La", 0.66, 0.2436, 0.8008], ["O", 0.5363, 0.7463, 0.7953], ["O", 0.479, 0.2924, 0.8887], ["O", 0.164, 0.3965, 0.7214], ["O", 0.5901, 0.75, 0.9222], ["N", 0.6832, 0.0062, 0.9758], ["La", 0.5309, 0.3536, 0.6869], ["La", 0.9072, 0.6289, 0.6946], ["O", 0.0505, 0.837, 0.9104], ["O", 0.2306, 0.2903, 0.9196], ["La", 0.9489, 0.0986, 0.626], ["O", 0.0648, 0.0057, 0.604], ["O", 0.9514, 0.7125, 0.7497], ["La", 0.5774, 0.9462, 0.9347], ["La", 0.0674, 0.3344, 0.8055], ["O", 0.728, 0.5303, 0.9154], ["La", 0.1444, 0.0139, 0.6862], ["O", 0.7982, 0.774, 0.8695], ["O", 0.1394, 0.8086, 0.6994], ["N", 0.309, 0.5536, 0.8898], ["La", 0.3263, 0.5528, 0.9377], ["La", 0.8203, 0.1895, 0.8727], ["La", 0.7933, 0.369, 0.6346], ["O", 0.476, 0.4874, 0.9601], ["La", 0.7208, 0.4729, 0.8705], ["O", 0.2763, 0.2016, 0.6547], ["La", 0.4564, 0.5016, 0.8058], ["O", 0.8973, 0.8257, 0.671], ["O", 0.1367, 0.2956, 0.6055], ["O", 0.3161, 0.1243, 0.9622], ["O", 0.508, 0.5071, 0.85], ["La", 0.7847, 0.9297, 0.6957], ["La", 0.6105, 0.9233, 0.7592], ["O", 0.415, 0.8172, 0.7281], ["O", 0.5998, 0.9094, 0.8501], ["O", 0.9485, 0.6205, 0.8468], ["O", 0.8116, 0.6052, 0.606], ["La", 0.3134, 0.4368, 0.6362], ["O", 0.6732, 0.315, 0.9608], ["O", 0.19, 0.7694, 0.7897], ["O", 0.7237, 0.4514, 0.7181], ["O", 0.8238, 0.0201, 0.7865], ["O", 0.9351, 0.149, 0.6708], ["O", 0.4979, 0.0659, 0.6021], ["O", 0.5623, 0.3696, 0.787], ["La", 0.3783, 0.5994, 0.7037], ["O", 0.457, 0.4542, 0.7275], ["O", 0.8192, 0.0888, 0.9136], ["O", 0.6497, 0.2366, 0.8482], ["La", 0.2485, 0.0791, 0.8052], ["O", 0.9779, 0.9747, 0.9611], ["La", 0.9419, 0.9197, 0.7611], ["La", 0.4949, 0.0134, 0.6926], ["La", 0.0462, 0.853, 0.863], ["O", 0.006, 0.4966, 0.6081], ["O", 0.2571, 0.8274, 0.8561], ["La", 0.9469, 0.2992, 0.7023], ["O", 0.7332, 0.5072, 0.6602], ["O", 0.804, 0.169, 0.6066], ["O", 0.4921, 0.0132, 0.7884], ["O", 0.2488, 0.0971, 0.8538], ["O", 0.7185, 0.7948, 0.7364], ["O", 0.023, 0.0578, 0.7207], ["O", 0.3425, 0.9218, 0.6524], ["La", 0.0154, 0.1795, 0.9405], ["La", 0.822, 0.7651, 0.9287], ["N", 0.3456, 0.7681, 0.9603], ["La", 0.5321, 0.9045, 0.6269], ["La", 0.4825, 0.3095, 0.9358], ["O", 0.8968, 0.3997, 0.7948]]}, "structure_after_r2scan": {"lattice_angstrom": [[9.567, 5.524, 0.0], [-9.567, 5.524, 0.0], [0.0, 0.0, 49.333]], "sites_fractional": [["Ga", 0.0018, 0.4982, 0.5715], ["Ga", 0.1601, 0.8255, 0.5689], ["Ga", 0.0072, 0.9955, 0.5685], ["Ga", 0.1619, 0.3326, 0.5686], ["Ga", 0.3338, 0.6687, 0.5719], ["Ga", 0.3321, 0.1681, 0.5587], ["Ga", 0.5006, 0.5051, 0.5711], ["Ga", 0.6752, 0.8389, 0.5709], ["Ga", 0.4976, 0.0103, 0.5675], ["Ga", 0.6688, 0.3342, 0.5615], ["Ga", 0.831, 0.6598, 0.571], ["Ga", 0.8311, 0.1699, 0.5704], ["N", 0.1676, 0.6633, 0.5563], ["N", 0.3264, 0.9973, 0.554], ["N", 0.1662, 0.1689, 0.5539], ["N", 0.333, 0.5014, 0.5569], ["N", 0.5032, 0.84, 0.5581], ["N", 0.5017, 0.3374, 0.5555], ["N", 0.667, 0.6684, 0.5568], ["N", 0.8406, 0.0052, 0.557], ["N", 0.6675, 0.1677, 0.554], ["N", 0.8367, 0.499, 0.5552], ["N", 0.9949, 0.8248, 0.5554], ["N", 0.9965, 0.3329, 0.5557], ["Ga", 0.1671, 0.6652, 0.517], ["Ga", 0.3319, 0.9964, 0.5147], ["Ga", 0.1632, 0.167, 0.5147], ["Ga", 0.3331, 0.5009, 0.5172], ["Ga", 0.5004, 0.8328, 0.5175], ["Ga", 0.5016, 0.337, 0.5145], ["Ga", 0.6675, 0.6678, 0.5172], ["Ga", 0.834, 0.0007, 0.5172], ["Ga", 0.6678, 0.1653, 0.5149], ["Ga", 0.8372, 0.503, 0.5158], ["Ga", 0.999, 0.8317, 0.5164], ["Ga", 0.9988, 0.3337, 0.5167], ["N", 0.0, 0.5, 0.5031], ["N", 0.1667, 0.8333, 0.5031], ["N", 0.0, 0.0, 0.5031], ["N", 0.1667, 0.3333, 0.5031], ["N", 0.3333, 0.6667, 0.5031], ["N", 0.3333, 0.1667, 0.5031], ["N", 0.5, 0.5, 0.5031], ["N", 0.6667, 0.8333, 0.5031], ["N", 0.5, 0.0, 0.5031], ["N", 0.6667, 0.3333, 0.5031], ["N", 0.8333, 0.6667, 0.5031], ["N", 0.8333, 0.1667, 0.5031], ["Ga", 0.0, 0.5, 0.4634], ["Ga", 0.1667, 0.8333, 0.4634], ["Ga", 0.0, 0.0, 0.4634], ["Ga", 0.1667, 0.3333, 0.4634], ["Ga", 0.3333, 0.6667, 0.4634], ["Ga", 0.3333, 0.1667, 0.4634], ["Ga", 0.5, 0.5, 0.4634], ["Ga", 0.6667, 0.8333, 0.4634], ["Ga", 0.5, 0.0, 0.4634], ["Ga", 0.6667, 0.3333, 0.4634], ["Ga", 0.8333, 0.6667, 0.4634], ["Ga", 0.8333, 0.1667, 0.4634], ["N", 0.1667, 0.6667, 0.4505], ["N", 0.3333, 1.0, 0.4505], ["N", 0.1667, 0.1667, 0.4505], ["N", 0.3333, 0.5, 0.4505], ["N", 0.5, 0.8333, 0.4505], ["N", 0.5, 0.3333, 0.4505], ["N", 0.6667, 0.6667, 0.4505], ["N", 0.8333, 1.0, 0.4505], ["N", 0.6667, 0.1667, 0.4505], ["N", 0.8333, 0.5, 0.4505], ["N", 0.0, 0.8333, 0.4505], ["N", 1.0, 0.3333, 0.4505], ["Ga", 0.1667, 0.6667, 0.4108], ["Ga", 0.3333, 1.0, 0.4108], ["Ga", 0.1667, 0.1667, 0.4108], ["Ga", 0.3333, 0.5, 0.4108], ["Ga", 0.5, 0.8333, 0.4108], ["Ga", 0.5, 0.3333, 0.4108], ["Ga", 0.6667, 0.6667, 0.4108], ["Ga", 0.8333, 1.0, 0.4108], ["Ga", 0.6667, 0.1667, 0.4108], ["Ga", 0.8333, 0.5, 0.4108], ["Ga", 0.0, 0.8333, 0.4108], ["Ga", 1.0, 0.3333, 0.4108], ["N", 0.0, 0.5, 0.3978], ["N", 0.1667, 0.8333, 0.3978], ["N", 0.0, 0.0, 0.3978], ["N", 0.1667, 0.3333, 0.3978], ["N", 0.3333, 0.6667, 0.3978], ["N", 0.3333, 0.1667, 0.3978], ["N", 0.5, 0.5, 0.3978], ["N", 0.6667, 0.8333, 0.3978], ["N", 0.5, 0.0, 0.3978], ["N", 0.6667, 0.3333, 0.3978], ["N", 0.8333, 0.6667, 0.3978], ["N", 0.8333, 0.1667, 0.3978], ["Ga", 0.0, 0.5, 0.3582], ["Ga", 0.1667, 0.8333, 0.3582], ["Ga", 0.0, 0.0, 0.3582], ["Ga", 0.1667, 0.3333, 0.3582], ["Ga", 0.3333, 0.6667, 0.3582], ["Ga", 0.3333, 0.1667, 0.3582], ["Ga", 0.5, 0.5, 0.3582], ["Ga", 0.6667, 0.8333, 0.3582], ["Ga", 0.5, 0.0, 0.3582], ["Ga", 0.6667, 0.3333, 0.3582], ["Ga", 0.8333, 0.6667, 0.3582], ["Ga", 0.8333, 0.1667, 0.3582], ["N", 0.1667, 0.6667, 0.3452], ["N", 0.3333, 1.0, 0.3452], ["N", 0.1667, 0.1667, 0.3452], ["N", 0.3333, 0.5, 0.3452], ["N", 0.5, 0.8333, 0.3452], ["N", 0.5, 0.3333, 0.3452], ["N", 0.6667, 0.6667, 0.3452], ["N", 0.8333, 1.0, 0.3452], ["N", 0.6667, 0.1667, 0.3452], ["N", 0.8333, 0.5, 0.3452], ["N", 0.0, 0.8333, 0.3452], ["N", 1.0, 0.3333, 0.3452], ["H", 0.3333, 1.0, 0.3245], ["H", 0.1667, 0.1667, 0.3245], ["H", 0.3333, 0.5, 0.3245], ["H", 0.5, 0.8333, 0.3245], ["H", 0.6667, 0.6667, 0.3245], ["H", 0.6667, 0.1667, 0.3245], ["H", 0.8333, 0.5, 0.3245], ["H", 0.0, 0.8333, 0.3245], ["H", 1.0, 0.3333, 0.3245], ["Ga", 0.0056, 0.4813, 0.9989], ["Ga", 0.1861, 0.8249, 0.0015], ["Ga", 0.0041, 0.9992, 0.999], ["Ga", 0.1546, 0.3439, 0.9997], ["Ga", 0.3303, 0.6841, 0.9999], ["Ga", 0.3315, 0.167, 0.0006], ["Ga", 0.4983, 0.5069, 0.9978], ["Ga", 0.6728, 0.8514, 0.0002], ["Ga", 0.5049, 0.9898, 0.9994], ["Ga", 0.6643, 0.3288, 0.9987], ["Ga", 0.8491, 0.6696, 0.9973], ["Ga", 0.8121, 0.1437, 0.0023], ["N", 0.1566, 0.651, 0.0154], ["N", 0.3401, 0.0035, 0.0134], ["N", 0.1663, 0.1752, 0.0114], ["N", 0.3302, 0.508, 0.011], ["N", 0.5009, 0.8281, 0.0155], ["N", 0.5007, 0.3392, 0.0114], ["N", 0.6753, 0.6739, 0.009], ["N", 0.8441, 0.9958, 0.0156], ["N", 0.6584, 0.1665, 0.0144], ["N", 0.8378, 0.4961, 0.0103], ["N", 0.0155, 0.836, 0.0112], ["N", 0.982, 0.3134, 0.0155], ["Ga", 0.1651, 0.6644, 0.0538], ["Ga", 0.335, 0.0009, 0.0527], ["Ga", 0.1656, 0.168, 0.0518], ["Ga", 0.333, 0.5017, 0.0516], ["Ga", 0.5001, 0.8329, 0.0537], ["Ga", 0.5007, 0.3344, 0.0517], ["Ga", 0.6684, 0.6685, 0.0509], ["Ga", 0.835, 0.9998, 0.0537], ["Ga", 0.6652, 0.167, 0.0531], ["Ga", 0.8347, 0.4991, 0.0512], ["Ga", 0.0021, 0.8341, 0.0516], ["Ga", 0.9977, 0.331, 0.0537], ["N", 0.0, 0.5, 0.0656], ["N", 0.1667, 0.8333, 0.0656], ["N", 0.0, 0.0, 0.0656], ["N", 0.1667, 0.3333, 0.0656], ["N", 0.3333, 0.6667, 0.0656], ["N", 0.3333, 0.1667, 0.0656], ["N", 0.5, 0.5, 0.0656], ["N", 0.6667, 0.8333, 0.0656], ["N", 0.5, 0.0, 0.0656], ["N", 0.6667, 0.3333, 0.0656], ["N", 0.8333, 0.6667, 0.0656], ["N", 0.8333, 0.1667, 0.0656], ["Ga", 0.0, 0.5, 0.1053], ["Ga", 0.1667, 0.8333, 0.1053], ["Ga", 0.0, 0.0, 0.1053], ["Ga", 0.1667, 0.3333, 0.1053], ["Ga", 0.3333, 0.6667, 0.1053], ["Ga", 0.3333, 0.1667, 0.1053], ["Ga", 0.5, 0.5, 0.1053], ["Ga", 0.6667, 0.8333, 0.1053], ["Ga", 0.5, 0.0, 0.1053], ["Ga", 0.6667, 0.3333, 0.1053], ["Ga", 0.8333, 0.6667, 0.1053], ["Ga", 0.8333, 0.1667, 0.1053], ["N", 0.1667, 0.6667, 0.1183], ["N", 0.3333, 1.0, 0.1183], ["N", 0.1667, 0.1667, 0.1183], ["N", 0.3333, 0.5, 0.1183], ["N", 0.5, 0.8333, 0.1183], ["N", 0.5, 0.3333, 0.1183], ["N", 0.6667, 0.6667, 0.1183], ["N", 0.8333, 1.0, 0.1183], ["N", 0.6667, 0.1667, 0.1183], ["N", 0.8333, 0.5, 0.1183], ["N", 0.0, 0.8333, 0.1183], ["N", 1.0, 0.3333, 0.1183], ["Ga", 0.1667, 0.6667, 0.1579], ["Ga", 0.3333, 1.0, 0.1579], ["Ga", 0.1667, 0.1667, 0.1579], ["Ga", 0.3333, 0.5, 0.1579], ["Ga", 0.5, 0.8333, 0.1579], ["Ga", 0.5, 0.3333, 0.1579], ["Ga", 0.6667, 0.6667, 0.1579], ["Ga", 0.8333, 1.0, 0.1579], ["Ga", 0.6667, 0.1667, 0.1579], ["Ga", 0.8333, 0.5, 0.1579], ["Ga", 0.0, 0.8333, 0.1579], ["Ga", 1.0, 0.3333, 0.1579], ["N", 0.0, 0.5, 0.1709], ["N", 0.1667, 0.8333, 0.1709], ["N", 0.0, 0.0, 0.1709], ["N", 0.1667, 0.3333, 0.1709], ["N", 0.3333, 0.6667, 0.1709], ["N", 0.3333, 0.1667, 0.1709], ["N", 0.5, 0.5, 0.1709], ["N", 0.6667, 0.8333, 0.1709], ["N", 0.5, 0.0, 0.1709], ["N", 0.6667, 0.3333, 0.1709], ["N", 0.8333, 0.6667, 0.1709], ["N", 0.8333, 0.1667, 0.1709], ["Ga", 0.0, 0.5, 0.2106], ["Ga", 0.1667, 0.8333, 0.2106], ["Ga", 0.0, 0.0, 0.2106], ["Ga", 0.1667, 0.3333, 0.2106], ["Ga", 0.3333, 0.6667, 0.2106], ["Ga", 0.3333, 0.1667, 0.2106], ["Ga", 0.5, 0.5, 0.2106], ["Ga", 0.6667, 0.8333, 0.2106], ["Ga", 0.5, 0.0, 0.2106], ["Ga", 0.6667, 0.3333, 0.2106], ["Ga", 0.8333, 0.6667, 0.2106], ["Ga", 0.8333, 0.1667, 0.2106], ["N", 0.1667, 0.6667, 0.2236], ["N", 0.3333, 1.0, 0.2236], ["N", 0.1667, 0.1667, 0.2236], ["N", 0.3333, 0.5, 0.2236], ["N", 0.5, 0.8333, 0.2236], ["N", 0.5, 0.3333, 0.2236], ["N", 0.6667, 0.6667, 0.2236], ["N", 0.8333, 1.0, 0.2236], ["N", 0.6667, 0.1667, 0.2236], ["N", 0.8333, 0.5, 0.2236], ["N", 0.0, 0.8333, 0.2236], ["N", 1.0, 0.3333, 0.2236], ["H", 0.3333, 1.0, 0.2442], ["H", 0.1667, 0.1667, 0.2442], ["H", 0.3333, 0.5, 0.2442], ["H", 0.5, 0.8333, 0.2442], ["H", 0.6667, 0.6667, 0.2442], ["H", 0.6667, 0.1667, 0.2442], ["H", 0.8333, 0.5, 0.2442], ["H", 0.0, 0.8333, 0.2442], ["H", 1.0, 0.3333, 0.2442], ["La", 0.0992, 0.5715, 0.8674], ["La", 0.1945, 0.9301, 0.9431], ["O", 0.2484, 0.5678, 0.6648], ["La", 0.8631, 0.4712, 0.9376], ["O", 0.585, 0.2121, 0.6631], ["O", 0.9904, 0.9309, 0.8135], ["O", 0.7049, 0.095, 0.7185], ["La", 0.2555, 0.2869, 0.744], ["O", 0.0208, 0.3157, 0.853], ["O", 0.2261, 0.5694, 0.8231], ["La", 0.2917, 0.0538, 0.6233], ["O", 0.4938, 0.5457, 0.6686], ["O", 0.3509, 0.1518, 0.7088], ["N", 0.0746, 0.416, 0.9658], ["O", 0.4076, 0.0464, 0.9172], ["O", 0.1817, 0.8315, 0.6049], ["O", 0.6976, 0.8557, 0.6082], ["La", 0.5261, 0.7303, 0.8774], ["N", 0.2143, 0.3037, 0.7922], ["La", 0.3554, 0.8235, 0.8181], ["La", 0.1495, 0.6664, 0.6387], ["La", 0.2117, 0.8689, 0.7468], ["O", 0.4976, 0.4912, 0.6077], ["O", 0.1792, 0.0501, 0.7615], ["O", 0.7226, 0.6818, 0.7984], ["La", 0.6652, 0.5881, 0.7523], ["N", 0.8738, 0.4276, 0.8911], ["La", 0.4097, 0.0945, 0.8721], ["La", 0.9358, 0.6642, 0.8], ["O", 0.5621, 0.8741, 0.6715], ["La", 0.6965, 0.67, 0.6368], ["La", 0.2685, 0.3493, 0.8749], ["O", 0.3454, 0.6777, 0.6094], ["O", 0.9511, 0.474, 0.6724], ["O", 0.8965, 0.6787, 0.9605], ["La", 0.7376, 0.8757, 0.821], ["La", 0.6312, 0.2665, 0.7996], ["O", 0.5185, 0.7709, 0.7966], ["O", 0.4599, 0.3149, 0.8888], ["O", 0.1675, 0.4242, 0.7231], ["O", 0.5632, 0.7712, 0.9234], ["N", 0.6838, 0.0033, 0.9751], ["La", 0.5344, 0.3746, 0.6892], ["La", 0.9074, 0.6452, 0.6954], ["O", 0.0281, 0.8616, 0.91], ["O", 0.2242, 0.3143, 0.9215], ["La", 0.9585, 0.1089, 0.627], ["O", 0.0593, 0.0038, 0.6038], ["O", 0.9368, 0.7446, 0.7511], ["La", 0.578, 0.9823, 0.9347], ["La", 0.0449, 0.3594, 0.8063], ["O", 0.7047, 0.5339, 0.9177], ["La", 0.1258, 0.0379, 0.6887], ["O", 0.7675, 0.7658, 0.8766], ["O", 0.1344, 0.8376, 0.7012], ["N", 0.2873, 0.574, 0.8921], ["La", 0.3121, 0.5604, 0.9385], ["La", 0.7998, 0.211, 0.8717], ["La", 0.7868, 0.3686, 0.6373], ["O", 0.4735, 0.5048, 0.9606], ["La", 0.7015, 0.498, 0.8713], ["O", 0.2274, 0.1898, 0.6518], ["La", 0.4369, 0.5251, 0.8061], ["O", 0.8838, 0.8352, 0.6731], ["O", 0.136, 0.3028, 0.6047], ["O", 0.3108, 0.1431, 0.9637], ["O", 0.4826, 0.5269, 0.8505], ["La", 0.7646, 0.9407, 0.6957], ["La", 0.5951, 0.9475, 0.759], ["O", 0.4008, 0.8369, 0.7285], ["O", 0.5898, 0.9328, 0.8516], ["O", 0.9304, 0.6436, 0.8473], ["O", 0.8086, 0.6084, 0.6062], ["La", 0.3101, 0.4405, 0.6362], ["O", 0.6625, 0.3112, 0.9606], ["O", 0.1706, 0.7882, 0.7906], ["O", 0.7206, 0.479, 0.7197], ["O", 0.8034, 0.0421, 0.7879], ["O", 0.9205, 0.1526, 0.6708], ["O", 0.4934, 0.0695, 0.6021], ["O", 0.5227, 0.3822, 0.7847], ["La", 0.3766, 0.6219, 0.7029], ["O", 0.4558, 0.4856, 0.7274], ["O", 0.8037, 0.1151, 0.9138], ["O", 0.6243, 0.2559, 0.8471], ["La", 0.2246, 0.1064, 0.8069], ["O", 0.9866, 0.9925, 0.961], ["La", 0.9319, 0.9545, 0.7616], ["La", 0.4706, 0.0194, 0.6922], ["La", 0.0233, 0.8719, 0.8636], ["O", 0.998, 0.4943, 0.6083], ["O", 0.2387, 0.8541, 0.857], ["La", 0.9516, 0.3057, 0.7042], ["O", 0.7344, 0.5174, 0.6613], ["O", 0.8016, 0.1683, 0.6071], ["O", 0.4702, 0.0315, 0.7878], ["O", 0.2207, 0.1186, 0.8556], ["O", 0.7041, 0.8207, 0.7381], ["O", 0.0119, 0.1015, 0.7225], ["O", 0.3321, 0.9168, 0.652], ["La", 0.0036, 0.1901, 0.9406], ["La", 0.7958, 0.7687, 0.9284], ["N", 0.3097, 0.8069, 0.9702], ["La", 0.5269, 0.9066, 0.6272], ["La", 0.4738, 0.3222, 0.936], ["O", 0.8677, 0.4198, 0.7947]]}, "definitions": "The barrier for holes is the channel's valence edge less the insulator's, and that for electrons is the insulator's conduction edge less the channel's. By our own rule, the glass's valence edge passes over one filled level for every 20 anions, which in oxides usually puts it 0.2 to 0.7 eV under the highest, and with nitrogen can put it further. Its conduction edge passes over up to as many empty levels that are spread over fewer than ten atoms.", "notes_on_the_results": {"caveats": ["Half or more of this design's stacks partly crystallised, so its mean barriers aren't those of a wholly amorphous insulator."]}, "run_times": ["r²SCAN and HSE06 on the channel's crystal (4 atoms): 11 s on 16 vCPUs (Intel Xeon).", "melt, quench and vibrations of the glass with PET-MAD, 6 runs (90 atoms): 1,530 to 3,086 s each on 4 vCPUs (AMD EPYC).", "r²SCAN relaxation of the glass in the DFT code, 6 runs (90 atoms): 169 to 448 s each on 16 vCPUs (AMD EPYC, Intel Xeon).", "levels of the glass in the DFT code, once with HSE06 and twice with dielectric-dependent PBE0, 6 runs (90 atoms): 265 to 980 s each on 16 vCPUs (AMD EPYC, Intel Xeon).", "melt and quench of the insulator on the channel with PET-MAD, 10 runs (274 atoms): 891 to 1,240 s each on 16 vCPUs (Intel Xeon).", "r²SCAN relaxation of the stack in the DFT code, 10 runs (364 atoms): 626 to 1,572 s each on 16 vCPUs (Intel Xeon)."]}